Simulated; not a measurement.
{"formula": "Rb10Au4Se", "space_group": "R-3m", "property": "plasma frequency and Fermi velocity", "method": {"name": "r²SCAN", "program": "The DFT code and BoltzTraP2 26.3.1", "known_error": "In our tests on 28 metals, its plasma frequencies missed the measured ones by 13% in the median and were mostly too high, most of all in the magnets Fe and FeSn, at 1.7 and 2.6 times the measured."}, "notes": ["BoltzTraP2 interpolated the bands from 266 irreducible k-points. The sums over the Fermi surface are at 300 K, without spin–orbit coupling. The plasma frequency is Drude's, unscreened. All electrons are taken to have one mean free path λ, which isn't calculated. Correlations that make electrons heavier are left out.", "These are the figures of the magnetic order that is given, and can change much with that order.", "The remaining notes are on the crystal's structure and ground state.", "r²SCAN can give a metal moments that are too large, or that the real one lacks, and can choose the wrong order."], "caution": "The crystal's structure or ground state is in some doubt; see the notes after the results.", "structure": {"cell": {"a": 5.794, "c": 72.429}, "sites": [["Rb", "6c", 0, 0, 0.0478], ["Rb", "6c", 0, 0, 0.1501], ["Rb", "6c", 0, 0, 0.25], ["Rb", "6c", 0, 0, 0.3481], ["Rb", "6c", 0, 0, 0.4494], ["Au", "6c", 0, 0, 0.2002], ["Au", "6c", 0, 0, 0.3977], ["Se", "3a", 0, 0, 0]], "relaxed_in": "r²SCAN", "starting_structure": "a calculated one from the Alexandria database"}, "values": {"plasma_frequency_eV": 1.35, "rms_fermi_velocity_1e5_m_per_s": 2.33, "resistivity_times_mean_free_path_1e-16_ohm_m2": 67.8, "lowest_plasma_frequency_eV": 0.85, "highest_plasma_frequency_eV": 1.54, "resistivity_times_mean_free_path_along_best_axis_1e-16_ohm_m2": 52.5, "resistivity_times_mean_free_path_along_worst_axis_1e-16_ohm_m2": 164, "spin_polarisation_of_current_percent": -7}, "ground_state": {"method": "r²SCAN", "program": "dft", "energy_above_hull_meV_per_atom": 45, "magnetic_order": "ferromagnetic", "kind_of_order_is_decided_in_this_method": false}, "notes_on_the_results": {"notes": ["The plasma frequency is 1.54 eV in the ab plane and 0.85 along c, with a root mean square of 1.35.", "The resistivity times λ is 52.5 × 10⁻¹⁶ Ω m² in the ab plane and 164 along c, with a harmonic mean of 67.8.", "The mean plasma frequency is 0.93 eV for the majority spin and 0.99 eV for the minority spin, which add in squares. In these sums the two spins have 0.15 and 0.46 states per eV and atom, with root-mean-square velocities of 3.23 and 1.96 × 10⁵ m/s. With one relaxation time, the current's spin polarisation is 7%, in favour of the minority spin.", "The remaining notes are on the crystal's structure and ground state.", "The magnetic order is undecided, since the lowest states are too close to rank with confidence."]}, "run_times": {"this_property": ["r²SCAN single point with band energies, 7 runs (15 atoms, 169 k-points, spin-polarised): from 49 s (bands at 20 k-points) to 6.2 min (bands at 320 k-points) on 16 vCPUs (Intel Xeon), summing to 18 min.", "BoltzTraP2, band interpolation and Boltzmann transport, 4 runs (15 atoms): from 3 s (11 bands, 40 irreducible k-points) to 4 s (11 bands, 266 irreducible k-points) on 4 vCPUs (AMD EPYC), summing to 14 s.", "Together these used 4.9 vCPU-hours."]}}